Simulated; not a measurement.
{"material": "amorphous SiO₂/largely crystalline HfO₂ with an oxide layer of 50% Nd and 50% U, at 3.6×10¹⁴ cations/cm²", "family": "thinner and thicker dipole layers between amorphous silica and largely crystalline hafnia", "design": {"dopant": "U", "codopant": "Nd", "share": 50, "cations": 4}, "added_cations_1e14_per_cm2": {"Nd": 1.81, "U": 1.81}, "method": "Learned potentials made this structure. NEP89 quenched the two films, and PET-MAD relaxed them, and then, with every mass set to 25 u, melted the middle of the stack at 5000 K, held it at 3200 K for 4.5 ps, cooled it to 1400 K in 9 ps and then to 100 K, and relaxed it. r²SCAN in our DFT code at 500 eV (PAW, Γ point, dipole correction) then relaxed it for up to 12 steps, towards 0.12 eV/Å. Atoms tagged 0 stayed where the potentials put them, and those tagged 2 moved as one body. The undoped stacks' and crystalline oxides' values were calculated beforehand in our DFT code, with the same PAW files. A threshold shift is the vacuum step of a blank, which is the same stack with a layer of HfO₂, less this stack's. The learned potential is poor for open 4f shells, so it melted La in place of Nd, and only the DFT relaxation tells the two apart. There Nd is trivalent, with its 4f electrons held in the core, so their levels are left out of the gap. The blank's layer has as many cations as this one. What HSE06 adds to the blank is taken from a blank with eight. No cell was tested for whether bonds still join the silica to the hafnia.", "check_against_measurements": "At this dose the method failed its check. With La, Al and Y, mean shifts from the blank were 0.165 V off, where predicting no shift gives 0.166, though the three came out in the measured order. From the stack with no layer, which wasn't the check's zero, they were 0.05 V off. The measured values were interpolated or scaled from other doses, and the other elements and quantities are unchecked at this one. No measured shift was compared for Nd. No measured shift was compared for U.", "limits": "There is no silicon channel, gate metal or fixed charge, and the layer was put at the interface by hand. The potentials have no explicit long-range electrostatics. PET-MAD's energies favour large dipoles more than r²SCAN's do, so it probably exaggerates differences between layers. The slab's free faces can set its gap. The melt's height is fixed by an assumed volume for each oxide, which the added thickness mostly repeats.", "note": "This is one small glass. Its step scatters from glass to glass by 0.6 to 1.2 V, depending on the layer, so only the mean of many is a prediction. A state's shares are as our DFT code divides it among the atoms, and another division would give other shares.", "caution": "Some of these results are doubtful; see the notes after them.", "zero_of_the_shifts": "The blank only adds HfO₂ to HfO₂, which should shift nothing, yet its vacuum step lies 0.21 ± 0.05 V from that of the stack with no layer, for an unknown cause. So the zero of these shifts is unsure by about that much, and those from the blank were mostly more negative than the measured ones.", "threshold_shift_of_all_cells_V": {"mean": -0.228, "standard_error": 0.063, "cells": 125, "mean_from_the_stack_with_no_layer": -0.016}, "r2SCAN": {"vacuum_step_hafnia_less_silica_eV": -0.235, "slab_gap_eV": 1.351, "highest_filled_state_shares": {"O": 0.96, "Si": 0.0, "Hf": 0.04, "U": 0.0, "Nd": 0.0}, "lowest_empty_state_shares": {"O": 0.14, "Si": 0.0, "Hf": 0.01, "U": 0.85, "Nd": 0.0}, "threshold_shift_V": -2.24, "largest_force_left_eV_per_angstrom": 0.118, "dopants": {"Nd": {"effective_coordination_number": 3.67, "oxygen_bond_angstrom": 2.333, "share_of_its_oxygens_on_Si": 0.14, "share_of_its_oxygens_on_Hf": 1.0}, "U": {"effective_coordination_number": 3.8, "oxygen_bond_angstrom": 1.957, "share_of_its_oxygens_on_Si": 0.0, "share_of_its_oxygens_on_Hf": 0.78}}, "Si_O_Si_bridges": 43, "oxygens_on_one_Si": 10, "O_O_bonds": 0}, "structure_from_the_learned_potentials": {"cell_angstrom": [10.5, 10.5, 28.0], "elements": "O O O O O O Si Si Si O O O Si O Si Si Si Si O O O O O Si O O O Si O O Si O O O Si O O O Si O O Si O O O O O Si Si O Si O O O O O Si O O Si O Si O Si Si Si O O Si O O O O Hf Hf O Hf Hf O O Hf O O O Hf O O O O O O O Hf O Hf O O O O O Hf Hf O O O Hf Hf Hf O Hf O Hf O O O Hf O Hf O O O O O Hf O O O O O Hf O O Hf O Hf O O O Hf O O Hf Hf O O O U O Nd O O Nd O O O O U", "tags": "1100110000001101000110000111010110110110110000010000101110000101010101111222211212222121212221212122212221121111211212122121111222121111111122121111111111111", "positions_angstrom": [[9.971, 4.833, 12.473], [5.293, 8.481, 12.291], [2.245, 6.961, 5.875], [9.739, 0.756, 5.088], [1.029, 1.448, 10.97], [6.952, 10.176, 10.038], [4.377, 3.445, 6.656], [8.325, 4.834, 6.437], [2.793, 5.748, 6.803], [3.972, 4.904, 6.024], [1.731, 2.239, 8.727], [9.006, 8.667, 5.416], [4.146, 9.014, 11.269], [4.423, 5.578, 10.83], [6.05, 4.673, 8.665], [7.652, 0.28, 11.353], [5.438, 9.182, 6.493], [8.047, 7.608, 6.213], [8.058, 1.578, 6.859], [2.906, 3.03, 11.309], [2.747, 8.853, 12.101], [2.16, 9.079, 7.626], [0.265, 2.458, 6.665], [9.608, 6.411, 8.448], [4.755, 3.789, 8.217], [6.637, 4.184, 10.07], [1.154, 6.486, 11.282], [10.477, 0.269, 10.861], [3.973, 8.956, 5.817], [9.216, 4.212, 19.119], [6.451, 1.424, 6.737], [5.854, 10.363, 14.444], [1.872, 2.356, 13.78], [10.213, 9.863, 7.296], [0.047, 5.313, 11.043], [0.724, 4.062, 10.258], [1.187, 9.284, 5.218], [5.736, 6.266, 8.868], [5.975, 5.08, 11.281], [9.506, 5.06, 7.549], [9.466, 5.985, 9.998], [3.174, 2.596, 12.857], [5.422, 9.258, 8.136], [1.712, 4.614, 7.275], [3.032, 2.526, 6.543], [6.487, 8.022, 6.086], [5.645, 2.652, 6.025], [4.269, 6.574, 9.46], [9.346, 2.083, 5.999], [3.34, 6.514, 8.116], [2.411, 8.58, 6.09], [6.914, 4.845, 7.284], [9.015, 0.912, 10.708], [8.411, 7.38, 7.822], [0.432, 9.546, 9.802], [6.741, 1.271, 12.248], [1.646, 2.75, 10.284], [0.404, 7.352, 8.219], [8.251, 6.157, 5.5], [1.647, 2.975, 7.297], [6.047, 0.08, 5.933], [5.46, 3.924, 14.044], [5.942, 1.275, 8.27], [5.762, 1.184, 13.551], [10.173, 9.781, 5.674], [5.617, 10.453, 9.204], [8.738, 3.546, 5.515], [4.454, 10.395, 10.379], [0.667, 8.96, 8.239], [5.864, 4.036, 12.488], [3.913, 7.989, 10.041], [5.73, 5.253, 14.862], [1.148, 1.898, 16.335], [2.111, 4.348, 21.379], [9.108, 4.342, 21.385], [0.359, 0.207, 21.088], [0.364, 6.932, 22.481], [3.952, 3.466, 18.668], [8.018, 9.564, 12.302], [7.362, 5.458, 21.1], [0.81, 8.216, 12.226], [7.362, 0.208, 21.094], [5.613, 5.788, 22.912], [0.343, 2.929, 20.897], [3.86, 1.679, 22.48], [6.874, 7.673, 14.826], [2.109, 0.539, 22.898], [8.82, 9.365, 19.166], [5.608, 2.976, 22.865], [4.144, 9.869, 17.046], [2.119, 8.232, 22.844], [3.878, 8.181, 20.892], [0.355, 1.68, 22.48], [9.115, 5.867, 15.745], [3.869, 6.934, 22.48], [0.889, 6.911, 17.852], [9.115, 8.229, 22.858], [8.198, 6.743, 18.003], [2.115, 5.792, 22.904], [2.102, 2.979, 22.847], [5.614, 9.594, 21.376], [7.208, 3.172, 18.648], [9.111, 0.534, 22.905], [3.863, 0.208, 21.086], [5.619, 8.23, 22.855], [8.93, 0.002, 17.528], [7.276, 7.877, 12.878], [5.614, 4.343, 21.388], [0.158, 0.786, 18.551], [4.065, 0.288, 18.751], [0.565, 4.155, 17.036], [2.044, 3.546, 15.603], [5.605, 0.534, 22.903], [5.569, 9.503, 19.33], [9.356, 7.435, 12.949], [7.358, 1.68, 22.487], [1.19, 7.501, 13.972], [9.11, 9.593, 21.378], [9.58, 1.719, 14.235], [9.117, 5.786, 22.909], [3.868, 2.93, 20.899], [2.489, 9.569, 19.194], [3.866, 5.456, 21.095], [7.002, 6.092, 16.307], [7.167, 9.552, 17.119], [9.86, 9.964, 15.922], [6.012, 2.49, 14.527], [9.101, 2.977, 22.863], [7.356, 2.927, 20.902], [2.112, 9.598, 21.372], [5.599, 4.418, 19.303], [0.36, 5.455, 21.094], [10.254, 5.987, 14.088], [1.516, 5.161, 14.62], [9.915, 5.71, 17.729], [8.425, 1.866, 17.805], [2.034, 4.154, 19.245], [7.115, 4.31, 17.085], [5.538, 9.01, 15.883], [5.772, 7.335, 17.39], [0.358, 8.179, 20.895], [7.366, 6.934, 22.487], [7.133, 8.288, 18.774], [7.368, 8.178, 20.897], [3.541, 3.98, 16.797], [3.954, 7.759, 15.5], [0.661, 2.59, 18.526], [3.787, 3.844, 13.843], [3.421, 6.707, 13.758], [2.697, 1.808, 18.602], [5.394, 1.958, 18.511], [2.937, 7.757, 17.996], [6.886, 6.292, 11.768], [0.106, 10.084, 12.323], [4.239, 1.393, 12.956], [1.902, 10.076, 14.698], [0.463, 0.621, 14.553]]}, "structure_after_r2SCAN": {"cell_angstrom": [10.5, 10.5, 28.0], "elements": "O O O O O O Si Si Si O O O Si O Si Si Si Si O O O O O Si O O O Si O O Si O O O Si O O O Si O O Si O O O O O Si Si O Si O O O O O Si O O Si O Si O Si Si Si O O Si O O O O Hf Hf O Hf Hf O O Hf O O O Hf O O O O O O O Hf O Hf O O O O O Hf Hf O O O Hf Hf Hf O Hf O Hf O O O Hf O Hf O O O O O Hf O O O O O Hf O O Hf O Hf O O O Hf O O Hf Hf O O O U O Nd O O Nd O O O O U", "tags": "1100110000001101000110000111010110110110110000010000101110000101010101111222211212222121212221212122212221121111211212122121111222121111111122121111111111111", "positions_angstrom": [[9.916, 4.817, 12.459], [5.285, 8.464, 12.231], [2.245, 6.961, 5.875], [9.739, 0.756, 5.088], [1.096, 1.414, 10.956], [6.981, 10.2, 10.016], [4.377, 3.445, 6.656], [8.325, 4.834, 6.437], [2.793, 5.748, 6.803], [3.972, 4.904, 6.024], [1.731, 2.239, 8.727], [9.006, 8.667, 5.416], [4.14, 9.017, 11.225], [4.441, 5.611, 10.834], [6.05, 4.673, 8.665], [7.668, 0.35, 11.324], [5.438, 9.182, 6.493], [8.047, 7.608, 6.213], [8.058, 1.578, 6.859], [2.893, 3.107, 11.231], [2.735, 8.822, 12.021], [2.16, 9.079, 7.626], [0.265, 2.458, 6.665], [9.608, 6.411, 8.448], [4.755, 3.789, 8.217], [6.64, 4.176, 10.057], [1.183, 6.39, 11.302], [10.488, 0.291, 10.868], [3.973, 8.956, 5.817], [9.3, 4.18, 18.912], [6.451, 1.424, 6.737], [5.86, 10.405, 14.289], [1.846, 2.403, 13.67], [10.213, 9.863, 7.296], [0.022, 5.272, 11.038], [0.623, 3.998, 10.236], [1.187, 9.284, 5.218], [5.739, 6.266, 8.852], [6.01, 5.112, 11.253], [9.506, 5.06, 7.549], [9.476, 6.004, 9.996], [3.165, 2.648, 12.769], [5.422, 9.258, 8.136], [1.712, 4.614, 7.275], [3.032, 2.526, 6.543], [6.487, 8.022, 6.086], [5.645, 2.652, 6.025], [4.279, 6.582, 9.45], [9.346, 2.083, 5.999], [3.34, 6.514, 8.116], [2.411, 8.58, 6.09], [6.914, 4.845, 7.284], [9.047, 0.967, 10.688], [8.411, 7.38, 7.822], [0.42, 9.532, 9.808], [6.749, 1.373, 12.167], [1.623, 2.75, 10.266], [0.404, 7.352, 8.219], [8.251, 6.157, 5.5], [1.647, 2.975, 7.297], [6.047, 0.08, 5.933], [5.433, 3.983, 14.007], [5.942, 1.275, 8.27], [5.751, 1.257, 13.458], [10.173, 9.781, 5.674], [5.63, 10.456, 9.199], [8.738, 3.546, 5.515], [4.465, 10.406, 10.364], [0.667, 8.96, 8.239], [5.924, 4.104, 12.481], [3.923, 8.011, 9.982], [5.659, 5.32, 14.814], [1.32, 1.931, 16.293], [2.203, 4.396, 21.189], [9.2, 4.39, 21.195], [0.451, 0.255, 20.897], [0.456, 6.98, 22.29], [4.07, 3.487, 18.497], [8.015, 9.647, 12.292], [7.454, 5.506, 20.91], [0.76, 8.219, 12.072], [7.454, 0.256, 20.904], [5.705, 5.836, 22.721], [0.435, 2.977, 20.706], [3.952, 1.727, 22.29], [6.909, 7.679, 14.675], [2.201, 0.587, 22.707], [8.866, 9.443, 18.968], [5.7, 3.024, 22.674], [4.209, 9.929, 16.867], [2.211, 8.28, 22.653], [3.97, 8.229, 20.702], [0.447, 1.728, 22.289], [9.13, 5.946, 15.594], [3.961, 6.982, 22.289], [0.926, 6.923, 17.59], [9.207, 8.277, 22.667], [8.22, 6.758, 17.877], [2.207, 5.84, 22.713], [2.194, 3.027, 22.656], [5.706, 9.642, 21.185], [7.31, 3.19, 18.445], [9.203, 0.582, 22.715], [3.955, 0.256, 20.895], [5.711, 8.278, 22.665], [8.973, 0.0, 17.305], [7.291, 7.917, 12.758], [5.706, 4.391, 21.198], [0.042, 1.006, 18.464], [4.128, 0.314, 18.59], [0.578, 4.205, 16.804], [2.061, 3.626, 15.449], [5.697, 0.582, 22.713], [5.673, 9.59, 19.135], [9.376, 7.452, 12.763], [7.45, 1.728, 22.297], [1.167, 7.635, 13.853], [9.202, 9.641, 21.188], [9.619, 1.474, 14.477], [9.209, 5.834, 22.719], [3.96, 2.978, 20.709], [2.552, 9.613, 18.997], [3.958, 5.504, 20.905], [7.022, 6.137, 16.186], [7.269, 9.508, 16.863], [10.268, 9.794, 16.019], [5.954, 2.534, 14.476], [9.193, 3.025, 22.673], [7.448, 2.975, 20.712], [2.204, 9.646, 21.182], [5.688, 4.461, 19.104], [0.452, 5.503, 20.904], [10.281, 6.065, 13.982], [1.578, 5.275, 14.44], [9.942, 5.753, 17.542], [8.274, 1.807, 17.493], [2.087, 4.211, 19.021], [7.205, 4.338, 16.887], [5.563, 9.035, 15.71], [5.783, 7.391, 17.243], [0.45, 8.227, 20.704], [7.458, 6.982, 22.296], [7.192, 8.332, 18.604], [7.46, 8.226, 20.707], [3.577, 3.953, 16.621], [3.958, 7.797, 15.349], [0.8, 2.687, 18.397], [3.774, 3.906, 13.722], [3.343, 6.762, 13.589], [2.747, 1.843, 18.554], [5.43, 1.995, 18.32], [2.938, 7.89, 17.636], [6.933, 6.34, 11.635], [0.118, 10.097, 12.315], [4.238, 1.458, 12.841], [2.224, 10.198, 14.6], [0.652, 0.54, 14.573]]}, "notes_on_the_results": {"known_limit": "Where our DFT code holds a lanthanide's 4f shell in the core, it uses pslibrary's PAW files with an added f projector. That projector was set by agreement with VASP, so a repeat in VASP isn't wholly independent. "}, "run_times": ["melt and quench of 2 cells with the learned potential PET-MAD, 64 runs (157 atoms): 1,991 to 5,179 s each on 4 vCPUs (AMD EPYC, Intel Xeon).", "r²SCAN relaxation in our DFT code, 126 runs (157 atoms): 367 to 2,082 s each on 16 vCPUs (AMD EPYC, Intel Xeon).", "HSE06 single point in our DFT code, 4 runs (157 atoms): 545 to 947 s each on 16 vCPUs (AMD EPYC)."]}